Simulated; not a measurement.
{"formula": "Cs2Ca3F8", "space_group": "C2/m", "property": "effective masses", "method": {"name": "r²SCAN without spin–orbit coupling or phonons, as the bare bands' conductivity masses, averaged over each edge's carriers at 300 K", "program": "The DFT code and BoltzTraP2 26.3.1", "known_error": "We have no test on bands as narrow as its holes', whose masses depend strongly on the functional, and whose real carriers often hop as small polarons, while in our tests the electrons' masses of 12 semiconductors were 8% off HSE06's."}, "notes": ["A carrier's mass is the harmonic mean over directions.", "The distance to the next band is the least at one k-point, among the states within 0.1 eV of the edge.", "Coordinates of k are in the reciprocal axes of the conventional cell.", "The remaining notes are on the crystal's structure and ground state.", "The gap of a halide in r²SCAN is typically 25 to 35% too narrow, by our tests."], "structure": {"cell": {"a": 13.833, "b": 7.133, "c": 6.056, "beta": 109.81}, "sites": [["Cs", "4i", 0.2792, 0, 0.8325], ["Ca", "2a", 0, 0, 0], ["Ca", "4h", 0, 0.2572, 0.5], ["F", "4i", 0.0827, 0, 0.3994], ["F", "4i", 0.4018, 0, 0.5231], ["F", "8j", 0.0904, 0.2125, 0.8801]], "relaxed_in": "r²SCAN", "starting_structure": "a calculated one from the Alexandria database"}, "values": {"electron_mass_mₑ": 0.61, "electron_masses_by_direction_mₑ": {"along b": 0.57, "at 10° from c": 0.59, "at 10° from the normal to the bc plane": 0.67}, "electron_density_of_states_mass_mₑ": 0.6, "effective_density_of_conduction_states_at_300_K_per_cm3": 1.2e+19, "conduction_bottom_at": "Γ", "distance_to_the_next_conduction_band_eV": 1.72, "hole_mass_mₑ": 9.3, "hole_masses_by_direction_mₑ": {"along b": 6.8, "at 9° from a": 8.3, "at 9° from the normal to the ab plane": 18}, "hole_density_of_states_mass_mₑ": 11, "effective_density_of_valence_states_at_300_K_per_cm3": 9.4e+20, "valence_top_at": "near k = (0, 0.55, 0)", "distance_to_the_next_valence_band_eV": 0.01}, "ground_state": {"method": "r²SCAN", "program": "dft", "energy_above_hull_meV_per_atom": 90, "magnetic_order": "none"}, "run_times": {"this_property": ["r²SCAN single point with band energies, 5 runs (13 atoms, 32 k-points): from 4 s (bands at 59 k-points) to 24 s (bands at 320 k-points) on 16 vCPUs, summing to 76 s.", "r²SCAN single point with band energies (13 atoms, 32 k-points, bands at 1 k-point): 20 s on 4 vCPUs (Intel Xeon).", "BoltzTraP2, band interpolation and Boltzmann transport (13 atoms, 12 bands, 465 irreducible k-points): 8 s on 4 vCPUs (Intel Xeon).", "Together these used 22 vCPU-minutes."]}}